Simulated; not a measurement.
{"material": "amorphous GeO₂", "defect": "Mn in place of Ge", "method": "These results are calculated by density functional theory, in the hybrid HSE06 unless a key names another functional. The film is modelled by 6 periodic cells, with no surface, which were chosen from 11 for a low energy and a wide gap. First the learned potential PET-MAD-S 1.6 quenched them from the melt at about 60 K/ps, with springs to keep hot anions from pairing. r²SCAN then aged each by keeping whichever of over 100 local disturbances lowered it, and r²SCAN+rVV10 relaxed it to zero stress. Plain r²SCAN then relaxed its atoms once more. Each site is a random Ge atom of a cell. The film only relaxes about the defect, and isn't melted or annealed with it, so an impurity that was there during growth may be bonded otherwise. Our plane-wave PAW DFT code relaxed each charge at fixed volume and spin, first in r²SCAN (500 eV) from distorted starts and from the neighbouring charges' structures, and then in HSE06 (450 eV) from the best of those, at the k-point (¼, ¼, ¼), with Γ too for the band edges. Spin–orbit coupling and zero-point motion are left out. Charged cells have Kumagai and Oba's correction, and vertical levels that of Gake et al., both in our own code, with the film's dielectric constants from perturbation theory in r²SCAN, at Γ in one to three of its cells.", "known_error": "In our tests, mostly on vacancies, H and main-group guests in oxides and nitrides, a site's thermodynamic level in HSE06 moved by 0.05 eV in VASP at the same structures (root mean square), by 0.2 in a cell four times as large, and by 0.2 with 60% more starts, which moved a mean of six sites by 0.1. Most hardly moved, and a few by 1 eV or more. Those starts moved HSE06's vertical levels by 0.4 eV, and formation energies in both HSE06 and r²SCAN by 0.2, apart from two sites in Si₃N₄. Where we compared them, HSE06's gaps of such cells lay from about 1.5 eV under measured ones (SiO₂ and AlN) to about 1 over (Nb₂O₅), so whether a level near an edge is in a real film's gap isn't settled.", "check_against_measurements": "In HSE06, eleven vertical levels in amorphous oxides were 0.9 eV from measured absorption, photoemission and detrapping energies (root mean square), which misses our bar of 0.6, though an absorption also has the attraction that these leave out. The error in a change was 1.2 eV, against 2.1 for predicting none. HSE06's thermodynamic levels in two silicate glasses failed against redox potentials in melts: under 80% of pairs were in order, and changes were worse than predicting none. A melt compensates each charge and these cells don't, and the errors follow the defect's charge, by about 1 eV for each unit.", "definitions": "A level is the Fermi level at which two relaxed charges are equal in energy, whatever barrier lies between them. A vertical level keeps the atoms of its first charge, and has no attraction between electron and hole. Each method's edges are its own highest filled and lowest empty levels of the same cell with nothing added. They can be tail states, and they and the film's own traps can lie on the miscoordinated atoms that a fast quench leaves. U is the level at which a charge gains an electron less that at which it loses one. It is given only at sites where every carrier is on or beside the defect, and the spin on the Mn changes in both steps with no bond between anions made or broken, so its mean needn't be the difference of the mean levels. A carrier counts as spread if under about half of it lies in a sphere of 15 atoms' volume. So small a cell can't hold a shallow, hydrogen-like state. A state with no unpaired electron is spin-restricted. Each method has its own state of each charge, which is the lowest that it found, except that one with a spread carrier has to be 0.7 eV lower to count, and one with a carrier trapped elsewhere 0.5 eV. Charges that weren't tried can be lower, as the film itself can trap further carriers. A bond is any contact within 0.45 Å of the covalent radii's sum that no third atom bridges at over 80°. Formation energies have the Fermi level at the method's own valence edge, and exchange atoms with δ-Mn and Ge. They leave out what the glass itself gained, where undoing the defect shows a gain. If the Mn held all the change, its formal valence would be the charge plus 4. An atom's spin or share is that in its Voronoi cell.", "charges_tried": ["+1", "0", "−1", "−2"], "site": "4 of 6", "place_angstrom": [6.5, 4.24, 6.69], "bonds_of_the_Ge_that_was_there_in_r2scan": "O at 1.74, O at 1.74, O at 1.75, O at 1.75 Å", "the_host_cells_atoms_by_number_of_bonds_in_r2scan": {"Ge": {"4": 35, "5": 1}, "O": {"2": 71, "3": 1}}, "structure_before_relaxing_made_from_the_r2scan_host": {"lattice_angstrom": [[11.869, 0.055, -0.05], [0.055, 12.059, -0.165], [-0.05, -0.165, 12.231]], "positions_angstrom": {"Ge1": [2.55, 2.88, 2.69], "Ge2": [0.16, 8.13, 9.55], "Ge3": [2.22, 9.86, 6.77], "Ge4": [2.23, 8.12, 4.3], "Ge5": [9.19, 2.96, 6.04], "Ge6": [11.21, 7.44, 3.66], "Ge7": [11.16, 3.97, 8.07], "Ge8": [5.9, 1.23, 11.0], "Ge9": [8.82, 8.25, 9.52], "Ge10": [4.68, 5.85, 8.45], "Ge11": [6.89, 10.37, 10.67], "Ge12": [1.86, 4.73, -0.04], "Ge13": [11.54, 9.73, 1.49], "Ge14": [11.7, 7.22, 0.14], "Ge15": [7.9, 3.45, 0.23], "Ge16": [6.11, 8.48, 0.77], "Ge17": [5.13, 2.55, 4.39], "Ge18": [2.1, 11.96, 1.6], "Ge19": [2.7, 9.53, 9.87], "Ge20": [6.92, 7.27, 6.94], "Ge21": [1.34, 5.29, 4.46], "Ge22": [8.05, 2.07, 3.3], "Ge23": [4.08, 11.91, 5.46], "Ge24": [1.48, 6.04, 7.77], "Ge25": [4.33, 10.14, 2.8], "Ge26": [8.66, 8.74, 4.87], "Ge27": [9.0, 0.45, 7.82], "Ge28": [9.6, 11.22, 3.54], "Ge29": [2.97, 0.39, 11.22], "Ge30": [4.07, 6.73, 11.26], "Ge31": [6.05, 11.85, 8.08], "Ge32": [10.84, 10.35, 6.32], "Ge33": [8.56, 6.64, -0.04], "Ge34": [0.94, 2.29, 9.94], "Ge35": [9.85, 2.2, 10.27], "O36": [4.37, 1.22, 11.84], "O37": [3.28, 5.21, 11.53], "O38": [9.49, 7.68, 3.72], "O39": [2.87, 8.48, 5.87], "O40": [5.21, 7.05, 7.27], "O41": [9.08, 0.69, 3.06], "O42": [11.48, 9.03, -0.09], "O43": [8.48, 9.67, 10.5], "O44": [2.34, 1.27, 9.86], "O45": [1.59, 5.37, 6.18], "O46": [4.82, 11.51, 6.96], "O47": [8.25, 10.3, 4.19], "O48": [10.06, 11.11, 7.69], "O49": [2.01, 1.22, 2.9], "O50": [0.86, 10.82, 2.06], "O51": [10.17, 6.46, 0.57], "O52": [7.54, 5.65, 6.63], "O53": [7.71, 5.16, 0.26], "O54": [5.86, 9.32, 11.59], "O55": [7.14, 8.13, 5.43], "O56": [6.97, 11.96, 11.39], "O57": [2.97, 5.57, 8.55], "O58": [11.41, 1.43, 10.43], "O59": [11.81, 8.03, 2.08], "O60": [10.42, 8.44, 8.9], "O61": [5.25, 6.39, 10.01], "O62": [7.65, 2.96, 6.9], "O63": [6.16, 10.44, 9.09], "O64": [4.88, 11.04, 4.17], "O65": [0.99, 5.97, 0.82], "O66": [6.55, 1.58, 4.04], "O67": [5.6, 1.16, 9.27], "O68": [3.53, 10.83, 10.68], "O69": [0.2, 6.82, 10.7], "O70": [10.42, 4.11, 6.49], "O71": [7.63, 2.86, 1.83], "O72": [0.49, 8.37, 4.62], "O73": [2.22, 3.44, 1.09], "O74": [8.57, 6.8, 10.47], "O75": [0.52, 10.03, 7.06], "O76": [4.27, 3.02, 2.95], "O77": [3.05, 8.03, 10.7], "O78": [5.58, 4.02, 5.22], "O79": [4.06, 1.57, 5.38], "O80": [1.22, 7.71, 8.17], "O81": [4.9, 7.24, 0.55], "O82": [5.77, 9.34, 2.24], "O83": [9.91, 8.88, 6.08], "O84": [9.36, 2.65, 11.87], "O85": [0.59, 2.75, 8.27], "O86": [3.69, 11.22, 1.59], "O87": [1.74, 0.5, 0.17], "O88": [1.66, 3.67, 3.96], "O89": [2.48, 11.26, 5.71], "O90": [5.43, 4.32, 8.06], "O91": [10.85, 11.23, 4.78], "O92": [9.81, 1.43, 6.62], "O93": [7.74, 8.15, 8.17], "O94": [8.78, 1.07, 9.45], "O95": [2.99, 9.04, 3.05], "O96": [2.46, 6.46, 3.79], "O97": [8.94, 3.17, 4.34], "O98": [7.73, 7.87, 0.89], "O99": [10.05, 10.32, 2.1], "O100": [0.96, 9.63, 10.01], "O101": [9.92, 3.64, 9.26], "O102": [11.85, 5.51, 8.38], "O103": [7.47, 12.08, 7.09], "O104": [0.98, 3.76, 10.89], "O105": [3.17, 9.77, 8.22], "O106": [11.57, 5.76, 3.92], "O107": [6.6, 2.77, 11.36], "Mn108": [6.5, 4.24, 6.69]}}, "gap_in_hse06_ev": 5.14, "gap_in_r2scan_ev": 3.87, "levels": [{"charges": "+1/0", "above_valence_edge_in_hse06_ev": 1.55, "below_conduction_edge_in_hse06_ev": 3.58, "above_valence_edge_in_r2scan_ev": 1.25}, {"charges": "0/−1", "above_valence_edge_in_hse06_ev": 2.81, "below_conduction_edge_in_hse06_ev": 2.33, "above_valence_edge_in_r2scan_ev": 2.47}, {"charges": "−1/−2", "above_valence_edge_in_hse06_ev": 5.15, "below_conduction_edge_in_hse06_ev": -0.01, "above_valence_edge_in_r2scan_ev": 4.53, "notes_on_hse06": ["Here it lies above the conduction edge, so charge −2 is at best metastable."]}], "vertical_levels": [{"from_charge": "+1", "to_charge": "0", "above_valence_edge_in_hse06_ev": 3.06, "below_conduction_edge_in_hse06_ev": 2.08}, {"from_charge": "0", "to_charge": "+1", "above_valence_edge_in_hse06_ev": 0.1, "below_conduction_edge_in_hse06_ev": 5.03}, {"from_charge": "0", "to_charge": "−1", "above_valence_edge_in_hse06_ev": 4.34, "below_conduction_edge_in_hse06_ev": 0.79}, {"from_charge": "−1", "to_charge": "0", "above_valence_edge_in_hse06_ev": 1.38, "below_conduction_edge_in_hse06_ev": 3.76}, {"from_charge": "−2", "to_charge": "−1", "above_valence_edge_in_hse06_ev": 3.26, "below_conduction_edge_in_hse06_ev": 1.88}], "u_by_charge_in_hse06_ev": {"0": 1.26, "−1": 2.34}, "states_in_hse06": [{"charge": "+1", "unpaired_electrons": 2, "carriers": "on or beside the defect", "lowest_of_the_charges_tried_at_fermi_levels": "below 1.55 eV", "formation_energy_in_r2scan_ev": -0.29, "correction_included_in_hse06_ev": 0.29, "bonds_of_the_added_Mn": "O at 1.67, O at 1.67, O at 1.68, O at 1.69 Å", "atoms_with_most_spin": [{"atom": "Mn108", "spin": 1.78}], "unpaired_electrons_tried_in_either_method": [0, 2], "starts": {"HSE06": 1, "r²SCAN": 10}, "largest_force_ev_per_angstrom": 0.024, "relaxed_positions_of_atoms_that_moved_over_0.15_angstrom": {"O57": [2.99, 5.48, 8.41]}}, {"charge": "0", "unpaired_electrons": 3, "carriers": "on or beside the defect", "lowest_of_the_charges_tried_at_fermi_levels": "above 1.55 eV and below 2.81 eV", "formation_energy_in_r2scan_ev": 0.97, "bonds_of_the_added_Mn": "O at 1.74, O at 1.75, O at 1.75, O at 1.76 Å", "atoms_with_most_spin": [{"atom": "Mn108", "spin": 2.76}], "unpaired_electrons_tried_in_either_method": [1, 3], "starts": {"HSE06": 1, "r²SCAN": 10}, "largest_force_ev_per_angstrom": 0.036, "relaxed_positions_of_atoms_that_moved_over_0.15_angstrom": {"Ge5": [9.29, 2.86, 5.93], "Ge26": [8.67, 8.57, 4.85], "Ge28": [9.5, 11.07, 3.49], "O38": [9.53, 7.54, 3.72], "O41": [8.92, 0.47, 2.91], "O47": [8.21, 10.1, 4.15], "O52": [7.48, 5.53, 6.92], "O55": [7.19, 7.87, 5.42], "O62": [7.7, 2.87, 6.63], "O97": [9.18, 2.92, 4.2], "O99": [10.04, 10.17, 2.09], "Mn108": [6.46, 4.11, 6.83]}}, {"charge": "−1", "unpaired_electrons": 4, "carriers": "on or beside the defect", "lowest_of_the_charges_tried_at_fermi_levels": "above 2.81 eV", "formation_energy_in_r2scan_ev": 3.44, "correction_included_in_hse06_ev": 0.31, "bonds_of_the_added_Mn": "O at 1.82, O at 1.82, O at 1.86, O at 1.88 Å", "atoms_with_most_spin": [{"atom": "Mn108", "spin": 3.69}], "unpaired_electrons_tried_in_either_method": [0, 2, 4], "starts": {"HSE06": 1, "r²SCAN": 13}, "largest_force_ev_per_angstrom": 0.019, "relaxed_positions_of_atoms_that_moved_over_0.15_angstrom": {"Ge5": [9.34, 2.89, 5.87], "Ge8": [5.82, 1.35, 11.1], "Ge9": [8.74, 8.42, 9.56], "Ge10": [4.58, 5.97, 8.4], "Ge11": [6.87, 10.53, 10.74], "Ge20": [6.96, 7.21, 7.15], "Ge22": [8.1, 1.93, 3.21], "Ge26": [8.7, 8.5, 4.89], "Ge28": [9.47, 11.04, 3.48], "Ge31": [6.0, 12.05, 8.15], "O38": [9.55, 7.48, 3.74], "O40": [5.21, 7.23, 7.34], "O41": [8.83, 0.39, 2.85], "O43": [8.45, 9.81, 10.58], "O46": [4.66, 11.79, 7.12], "O47": [8.22, 10.02, 4.16], "O48": [9.8, 11.02, 7.57], "O49": [1.82, 1.26, 2.87], "O52": [7.52, 5.61, 7.38], "O55": [7.28, 7.76, 5.51], "O56": [6.92, 12.11, 11.48], "O57": [2.86, 5.96, 8.69], "O60": [10.35, 8.62, 8.97], "O62": [7.76, 3.03, 6.46], "O63": [6.17, 10.64, 9.15], "O64": [4.96, 10.82, 4.41], "O67": [5.6, 1.34, 9.37], "O70": [10.59, 4.03, 6.31], "O71": [7.79, 2.92, 1.83], "O74": [8.5, 6.95, 10.47], "O75": [0.45, 10.2, 7.02], "O76": [4.28, 2.84, 2.78], "O78": [5.46, 3.91, 5.15], "O79": [4.01, 1.44, 5.12], "O80": [0.98, 7.81, 8.02], "O84": [9.3, 2.76, 11.74], "O86": [3.7, 11.32, 1.84], "O87": [1.72, 0.35, 0.23], "O88": [1.84, 3.64, 4.04], "O90": [5.0, 4.42, 7.83], "O91": [10.67, 11.21, 4.74], "O93": [7.69, 8.41, 8.19], "O97": [9.32, 2.77, 4.14], "O99": [10.06, 10.15, 2.09], "O101": [9.92, 3.6, 9.1], "O103": [7.36, 12.29, 7.09], "O106": [11.7, 5.67, 3.91], "O107": [6.46, 2.88, 11.52]}}, {"charge": "−2", "unpaired_electrons": 5, "carriers": "on or beside the defect", "formation_energy_in_r2scan_ev": 7.97, "correction_included_in_hse06_ev": 1.13, "bonds_of_the_added_Mn": "O at 1.97, O at 2.01, O at 2.05, O at 2.05 Å", "atoms_with_most_spin": [{"atom": "Mn108", "spin": 4.61}], "other_minima": [{"uncorrected_energy_over_this_in_hse06_ev": 1.09, "unpaired_electrons": 3, "carriers": "some away from the defect"}], "unpaired_electrons_tried_in_either_method": [1, 3, 5], "starts": {"HSE06": 2, "r²SCAN": 15}, "largest_force_ev_per_angstrom": 0.023, "relaxed_positions_of_atoms_that_moved_over_0.15_angstrom": {"Ge5": [9.42, 2.84, 5.9], "Ge7": [11.27, 3.96, 7.96], "Ge20": [7.05, 7.0, 6.98], "Ge25": [4.39, 10.12, 2.94], "Ge27": [8.86, 0.71, 7.53], "O40": [5.31, 6.84, 7.26], "O46": [4.61, 11.8, 7.13], "O48": [9.79, 11.21, 7.51], "O49": [1.8, 1.27, 2.87], "O52": [7.85, 5.51, 6.97], "O54": [5.85, 9.47, 11.65], "O55": [7.21, 7.89, 5.44], "O57": [2.97, 5.79, 8.66], "O61": [5.22, 6.57, 10.03], "O62": [8.15, 2.55, 7.07], "O64": [4.94, 10.78, 4.44], "O66": [6.48, 1.46, 3.79], "O69": [0.07, 6.86, 10.59], "O70": [10.68, 3.97, 6.33], "O71": [7.83, 2.86, 1.78], "O73": [2.09, 3.5, 1.14], "O76": [4.23, 2.92, 2.84], "O78": [5.63, 3.77, 5.24], "O79": [3.94, 1.39, 5.06], "O84": [9.33, 2.69, 11.7], "O86": [3.72, 11.33, 1.87], "O90": [5.29, 4.16, 8.44], "O91": [10.86, 11.03, 4.66], "O92": [10.03, 1.23, 6.25], "O94": [8.85, 1.08, 9.28], "O101": [10.04, 3.65, 9.16], "O103": [7.33, 12.09, 6.98], "Mn108": [6.6, 3.89, 6.99]}}]}